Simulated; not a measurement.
{"formula": "InAs", "space_group": "F-43m", "property": "a dopant's or impurity's charge states, levels and formation energy", "of": {"defect": "Cu on In's site"}, "series": ["Guests on In's site in InAs (F-43m)", "Cu on In's site in different crystals"], "results": {"r²SCAN+rVV10": {"method": {"name": "r²SCAN+rVV10 supercell at one k-point, searched from several starting structures in PBEsol, corrected for its size, and set against HSE06's band edges, with the energies of the states that are stable or nearly so from a larger supercell of 128 atoms at four k-points", "program": "VASP 6.6.1 for the supercells and the alignment of the band edges, and our DFT code for the host's permittivities, gap in HSE06 and competing phases, with our own scripts for the search, the relaxations and the size correction", "known_error": "As it's run here, against 45 measured levels of 3d metals on a site (19 in Si or Ge), this method was 0.21 eV off on average, or 17% of the gap (101% at worst), and mostly too high, where guessing mid-gap is 24% off. Any that it didn't find in the gap (8) count as at its edge. That missed our pass mark, since it often mistook the change from one guest to another. As it's run here, 30 levels of 3d metals were 0.19 eV from measured ones on average, or 22% of their mean depth, and mostly too high. Any that it didn't find in the gap (1) count as at its edge. For impurities of all sorts it missed our pass mark in Ge, since it lacked over a fifth of the levels and it often mistook the change from one guest to another: 29 levels were 24% of the gap off on average, and mostly too high. The tests of the method as it's run here weren't blind: the calculation, and our rules for which values count, were refined after results on those cases had been seen, though nothing was fitted to them. With earlier builds and no larger supercell, a blind test passed our mark on 28 levels of Ti to Cu, nearly all in tetrahedral semiconductors, whose depths were 0.18 eV from measured ones on average (21% of the mean depth), though both in gaps of over 3.5 eV were 0.8 eV too high. Localised holes have come out as much as 0.8 eV too deep, which for Zn in Ga₂O₃ was 108% of the measured depth. Formation energies were checked only for 8 interstitial 3d metals in Si, and were 0.43 eV (16%) from measured ones on average, and mostly too low.", "formation_energies": "They are VASP's, all raised by 0.03 eV, which is our DFT code's difference from it on single points at a charge of −2, each with its own elements. That is because VASP's PAW files here are lighter."}, "values": {"host_band_gap_in_HSE06_eV": 0.43, "stable_charges": [0, -1], "further_charges_may_be_stable": true, "transition_levels": [{"charges": "0/-1", "above_valence_band_eV": null, "below_conduction_band_eV": null}], "formation_energy_with_fermi_level_at_valence_band_top_eV": {"0": null, "-1": 1.56, "-2": 2.16}, "formation_energy_with_fermi_level_in_mid_gap_eV": 1.35, "growth_for_these_energies": {"favours_the_defect": "most", "chemical_potentials_from_elements_at_0_K_eV": {"Cu": 0.0, "In": -0.72}, "in_equilibrium_with": ["elemental As", "elemental Cu"]}, "unpaired_electrons": {"-1": 1}}, "second_code": {"method": "Our DFT code repeated the stable states in r²SCAN+rVV10 as single points on VASP's structures and spins, with its own PAW files and its own energies of the elements. It then searched each for a lower electronic state, with the spin free and the atoms held. The structures, the band edges, any change in a larger supercell and any hydrogen-like estimate are taken from the first calculation, so those aren't checked. For a localised carrier only the closed shell at its structure was repeated, since its energy is taken from that.", "formation_energy_from_the_elements_in_mid_gap": {"VASP_eV": 2.04, "dft_eV": 2.07, "difference_as_percent": 1.6}, "search_by_charge": {}}}, "HSE06": {"method": {"name": "HSE06 supercell at one k-point, with the atoms relaxed from where r²SCAN+rVV10 left them after a search in PBEsol, and corrected for its size, with r²SCAN+rVV10's changes of energy in a larger supercell of 128 atoms at four k-points", "program": "Our DFT code, after the semilocal runs in VASP 6.6.1, with our own scripts for the search, the relaxations and the size correction", "known_error": "As it's run here, against 45 measured levels of 3d metals on a site (19 in Si or Ge), this method was 0.18 eV off on average, or 16% of the gap (101% at worst), where guessing mid-gap is 24% off. Any that it didn't find in the gap (7) count as at its edge. That missed our pass mark, since it often mistook the change from one guest to another. As it's run here, 30 levels of 3d metals were 0.18 eV from measured ones on average, or 21% of their mean depth. Any that it didn't find in the gap (5) count as at its edge. For impurities of all sorts it missed our pass mark in Ge, since it lacked over a fifth of the levels and it often mistook the change from one guest to another: 30 levels were 24% of the gap off on average, and mostly too high. The tests of the method as it's run here weren't blind: the calculation, and our rules for which values count, were refined after results on those cases had been seen, though nothing was fitted to them. It usually binds a localised hole less deeply than the study in r²SCAN does."}, "values": {"host_band_gap_eV": 0.43, "stable_charges": [0, -1], "further_charges_may_be_stable": true, "transition_levels": [{"charges": "0/-1", "above_valence_band_eV": null, "below_conduction_band_eV": null}]}}, "DD-RSH-CAM": {"method": {"name": "DD-RSH-CAM supercell at one k-point, with the atoms relaxed from where r²SCAN+rVV10 left them after a search in PBEsol, and corrected for its size, with r²SCAN+rVV10's changes of energy in a larger supercell of 128 atoms at four k-points", "program": "Our DFT code, after the semilocal runs in VASP 6.6.1, with our own scripts for the search, the relaxations and the size correction", "known_error": "As it's run here, against 42 measured levels of 3d metals on a site (19 in Si or Ge), this method was 0.23 eV off on average, or 19% of the gap (89% at worst), where guessing mid-gap is 24% off. Any that it didn't find in the gap (7) count as at its edge. That missed our pass mark, since it often mistook the change from one guest to another. It gave no value for 3 more. As it's run here, 27 levels of 3d metals were 0.44 eV from measured ones on average, or 51% of their mean depth. We count that as a miss. Any that it didn't find in the gap (7) count as at its edge. It gave no value for 3 more, which may be the harder ones. For impurities of all sorts it missed our pass mark in Ge, since it lacked over a fifth of the levels and it often mistook the change from one guest to another: 30 levels were 23% of the gap off on average, and mostly too high. The tests of the method as it's run here weren't blind: the calculation, and our rules for which values count, were refined after results on those cases had been seen, though nothing was fitted to them. Localised holes have come out over 1 eV too deep, which for Li in MgO is over 150% of the measured depth."}, "values": {"host_band_gap_eV": 0.53, "stable_charges": [0, -1], "further_charges_may_be_stable": true, "transition_levels": [{"charges": "0/-1", "above_valence_band_eV": null, "below_conduction_band_eV": null}]}}}, "agreement": "The functionals r²SCAN+rVV10, HSE06 and DD-RSH-CAM agree that this defect can turn negative (an acceptor level), and that it is stable at a charge of 0 and −1. A level counts here however deep it is, and needn't dope the crystal. Further charges may be stable in each. No level has a value in two of them. Levels that aren't settled in r²SCAN+rVV10, HSE06 and DD-RSH-CAM are left out of this comparison, and may differ more. These results aren't independent: the hybrids start from r²SCAN+rVV10's structures and spins, or from each other's, and try no other charge, and r²SCAN+rVV10 takes HSE06's band edges.", "formation_energy_from_the_elements_in_mid_gap": {"about": "The guest comes from its element at 0 K, and any atom that it replaces returns to its own, so no compound limits their chemical potentials. The Fermi level is in the middle of HSE06's gap, and each method has its own lowest charge there. The elements have r²SCAN's structures and magnetic orders in each method, but for weak moments and moves worth under 0.05 eV, and any change that r²SCAN found in a larger supercell is added in each. Unless it's noted otherwise, the r²SCAN and rev-vdW-DF2 values are VASP's, shifted by our DFT code's difference from it on single points in r²SCAN. The HSE06 value comes from the same code and supercells as its levels, with no dispersion forces. The rev-vdW-DF2 value comes from single points in VASP on r²SCAN's structures and spins, at each charge within 0.5 eV of the lowest in r²SCAN. HSE06's and rev-vdW-DF2's formation energies haven't been checked against measurements.", "r²SCAN+rVV10": {"program": "VASP, shifted towards our DFT code", "charge": -1, "energy_eV": 2.07}, "HSE06": {"no_value": "It isn't settled in this method."}, "rev-vdW-DF2": {"no_value": "In r²SCAN the state in mid-gap has a localised carrier that this functional isn't expected to hold, so it wasn't run."}}, "explaining_quantities": {"about": "These are for the first supercell, and the charges that came out stable, except those whose energy is only an estimate. Each functional relaxes from the last one's structure, and stops once it's predicted to gain under 8 meV more (16 in r²SCAN, after its first step), so distances may be a few hundredths of an Å off its own minimum, or still the last one's. One k-point can split bonds that should be equal, by as much as 6% for a soft centre in a narrow gap, and so a splitting of that size doesn't show a real distortion. A guest's move off its site may be false too. Orbitals are Kohn–Sham ones at the supercell's one k-point, which misses the band edges, and count from that functional's own valence-band top with no correction for the cell's charge, so they aren't transition levels. The nearest atoms needn't all be bonded.", "host_band_edges_on_r²SCAN+rVV10's_structure_with_the_mean_potentials_aligned": {"r²SCAN+rVV10": {"valence_band_top_eV": 0.0, "conduction_band_bottom_eV": 0.13}, "HSE06": {"valence_band_top_eV": -0.16, "conduction_band_bottom_eV": 0.26}}, "host_static_permittivity_in_HSE06_principal_values": [14.7, 14.7, 14.7], "r²SCAN+rVV10": {"moments_and_shares": "within VASP's atomic spheres", "nearest_atoms_of_the_replaced_atom_Å": {"As": [2.63, 2.63, 2.64, 2.64]}, "by_charge": {"-1": {"nearest_atoms_Å": {"As": [2.33, 2.35, 2.35, 2.56]}, "guest_off_its_site_Å": 0.12, "largest_move_of_a_host_atom_Å": 0.29, "percent_of_the_trapped_carrier_on_the_guest": 30}}}, "HSE06": {"moments_and_shares": "Hirshfeld's and Voronoi's, in our DFT code", "nearest_atoms_of_the_replaced_atom_Å": {"As": [2.63, 2.63, 2.64, 2.64]}, "by_charge": {"-1": {"is_settled": false, "nearest_atoms_Å": {"As": [2.4, 2.4, 2.43, 2.43]}, "guest_off_its_site_Å": 0.04, "largest_move_of_a_host_atom_Å": 0.26, "the_cell's_moment_μB": 1, "moment_on_the_guest_μB": 0.18, "highest_filled_orbital": {"eV": -0.02, "percent_on_the_guest": 4}, "lowest_empty_orbital": {"eV": 0.49, "percent_on_the_guest": 17}}}}, "DD-RSH-CAM": {"moments_and_shares": "Hirshfeld's and Voronoi's, in our DFT code", "nearest_atoms_of_the_replaced_atom_Å": {"As": [2.63, 2.63, 2.64, 2.64]}, "by_charge": {"-1": {"is_settled": false, "nearest_atoms_Å": {"As": [2.47, 2.49, 2.5, 2.5]}, "guest_off_its_site_Å": 0.04, "largest_move_of_a_host_atom_Å": 0.16, "the_cell's_moment_μB": 1, "moment_on_the_guest_μB": 0.84, "highest_filled_orbital": {"eV": -0.08, "percent_on_the_guest": 1}, "lowest_empty_orbital": {"eV": 2.08, "percent_on_the_guest": 1}}}}}, "structure": {"host": {"relaxed_in": "r²SCAN+rVV10", "relaxed_by": "our DFT code", "cell": {"a": 6.082}, "sites": [["In", "4a", 0, 0, 0], ["As", "4c", 0.25, 0.25, 0.25]], "starting_structure": "a measured one from the Crystallography Open Database"}, "defect_in_r²SCAN+rVV10": {"supercell_vectors_Å": [[9.123, 0.0, -9.123], [0.0, 9.123, -9.123], [9.123, 9.123, 0.0]], "the_16_nearest_atoms_from_the_guest_by_charge_Å": {"-1": [["As", 1.45, 1.33, 1.26], ["As", -1.26, 1.34, -1.45], ["As", -1.31, -1.45, 1.31], ["As", 1.51, -1.45, -1.48], ["In", -2.9, -0.06, 2.91], ["In", 0.14, 2.95, 2.89], ["In", -2.89, 2.95, -0.13], ["In", -2.92, -3.03, -0.04], ["In", -2.89, 0.04, -3.06], ["In", 3.05, 0.04, 2.9], ["In", 0.04, -3.03, 2.93], ["In", 3.06, 2.96, -0.04], ["In", 0.04, 2.97, -3.06], ["In", 0.13, -3.08, -3.12], ["In", 3.16, -3.09, -0.07], ["In", 3.14, -0.01, -3.13]]}}}, "notes": {"on all the methods": ["Charges from 0 to −4 were calculated, in a supercell of 54 atoms whose images lie 12.9 Å apart. There, at one mean-value k-point, away from Γ, VASP relaxed 27 defect structures with PBEsol, and then, with r²SCAN+rVV10, the best at each charge that the defect held. A relaxation stops, often at its first step in the second functional, once it is predicted to gain under 4 meV more in the first or 8 meV in the second (16 after its first step), and that gain is counted. One that runs out of steps may have up to 50 meV left. The size correction (after Kumagai and Oba) uses a static permittivity of 14.7, from our DFT code's perturbation theory with HSE06. Of the structures in PBEsol, 12 began from random distortions, at charges of 0, −1 and −2. Where PBEsol left other forms near the best there, the lowest few were relaxed in r²SCAN+rVV10 too. That stage found no clearly lower state that is counted.", "Only the nearest neighbours are listed, so longer bonds may be left out.", "Every value leaves out spin–orbit coupling, which in r²SCAN+rVV10 narrows the host's gap by 0.11 eV (80%).", "The host was relaxed with its symmetry kept. On a coarser k-mesh that both codes took, VASP's gap with the supercell's PAW files differs from our DFT code's in HSE06 by −0.006 eV (−1.5%), and in DD-RSH-CAM by −0.042 eV (−7.8%). The conduction-band bottom is set by our DFT code's gap, so depths below it from VASP's cells would change by as much against VASP's own.", "DD-RSH-CAM's share of exact exchange comes from the electronic permittivity in HSE06, since r²SCAN nearly closes the gap, and wasn't made self-consistent. Fitted to the screening in the random-phase approximation on r²SCAN's bands, its inverse range is 1.17 Å⁻¹.", "Spin–orbit coupling closes the host's gap in r²SCAN, or nearly does, and may invert its bands, so that gap's change may understate how far the edges move.", "The search can still miss a lower structure. In 91 settled defects of a random sample, twelve further random starting structures at each charge that they held lowered the least energy at some Fermi level by over 0.1 eV in 11, in r²SCAN's first supercell. The median of those falls was 0.4 eV (17% of the gap), and the largest 1.9 eV. Counting unstable charges too, 27 of 424 states fell by over 0.1 eV. This record's values include no such further random structures.", "To scale any error here, 0.1 eV is 23% of this crystal's gap in HSE06. The tests and other runs of ours that the methods' notes cite mostly used earlier builds of the programs."], "on r²SCAN+rVV10": ["Aligned by the mean electrostatic potential, HSE06's valence-band top lies 0.16 eV below r²SCAN+rVV10's, and its conduction-band bottom 0.14 eV above r²SCAN+rVV10's, whose gap is 0.13 eV with the supercell's settings. Unless it is said below, a deep level stays put while those edges move, so its depth changes by that edge's shift.", "With r²SCAN+rVV10, VASP also relaxed the states that are stable or nearly so in a larger supercell, of 128 atoms whose images lie 17.2 Å apart, and corrected them likewise. That changed their energies by +0.12 eV at 0, +0.07 eV at −1, −0.08 eV at −1 with the hole trapped and −0.01 eV at −2. In that cell they and the perfect crystal were last relaxed with four k-points in place of one, which by itself changed their energies by up to 0.01 eV, except that a state with a trapped or a widely spread carrier kept one, and takes that change from a state without it. The results include those changes, while the structures are the first cell's. Any other charge takes the change of the nearest one that was repeated without a trapped carrier. Counting from the valence-band top, the first cell alone gave (0/−1) unsettled at 0.17 eV.", "The level (0/−1) isn't given: a further hole may well be held like the one before it, but this method can't show how deeply. It isn't known whether the defect can turn positive.", "At a charge of −2, it has 4 As at 2.38 Å, where In had 4 As at 2.63 Å. At a charge of −1 the defect has the localised hole. 30% of its orbital is on one Cu, with 29% in all on three As, up to 6.5 Å away. The Cu's 4 bonds to As, of 2.38 Å, change by between −0.04 and +0.17 Å.", "Where Cu has a partly filled d or f shell, its levels are less sure, since r²SCAN misplaces such a shell.", "These further numbers aren't settled. A state at a charge of 0 isn't counted, since this method can't put a further, loosely held hole on the same footing as the trapped first one. If it is counted, then by r²SCAN+rVV10's own states, at 0, −1 and −2, without the trapped one, (0/−1) lies 0.15 eV above the valence-band top. A carrier in a wide orbital is counted from its band edge there, and moves with it from r²SCAN to HSE06. The energy of so spread a hole depends on the cell. At its one k-point, the perfect crystal's highest filled level lies 0.09 eV below the valence-band top.", "These numbers aren't settled, and are only for information. With the Fermi level at the valence-band top, the formation energy came out at 1.54 eV or less at a charge of 0. A bound isn't a run's energy, but that of the next charge with a weakly bound carrier added.", "In GaN, two holes that spread as far over their neighbours as this one still came out about 0.2 eV too deep, or 6% of its gap, in the larger supercell.", "The chemical potentials rest on energies at 0 K in r²SCAN+rVV10, by our DFT code, of the elements, the host and any competing phases, each relaxed within its symmetry and searched for lower magnetic states in small cells. Those phases were picked from lists of known and predicted crystals by earlier calculations and learned potentials' estimates, so one may have been missed. Unmeasured cells that seem to be only the host with a little of the guest weren't counted."], "on HSE06": ["Our DFT code then relaxed the perfect cell and four of the defect's structures in HSE06, on the same lattice but without dispersion forces. The perfect cell's atoms hardly moved. The valence-band top is the perfect cell's highest level, moved by HSE06's step from its k-point to the true top, and the gap of 0.4 eV is HSE06's by our DFT code.", "At each structure's end our DFT code searched for a lower electronic state, with the net spin free. The atoms were held in that search, so it can miss a state that is lower only once they have moved. For the states that count it found none more than 0.03 eV lower.", "With r²SCAN+rVV10, VASP also relaxed the states that are stable or nearly so in a larger supercell, of 128 atoms whose images lie 17.2 Å apart, and corrected them likewise. That changed their energies by +0.12 eV at 0, −0.08 eV at −1 and −0.01 eV at −2. In that cell they and the perfect crystal were last relaxed with four k-points in place of one, which by itself changed their energies by up to 0.01 eV, except that a state with a trapped or a widely spread carrier kept one, and takes that change from a state without it. HSE06 wasn't run in that cell, and its energies at those charges are given the same changes. Any other charge takes the change of the nearest one that was repeated without a trapped carrier. Where its own hole is spread and not trapped, that state takes the change of the one without it.", "As the Fermi level rises through the gap, the defect's charge goes from 0 to −1. (0/−1) isn't settled: at a charge of 0, a further hole may well be held like the one before it, but this method can't show by how much. It isn't known whether the defect can turn positive.", "Counting from the valence-band top, the study from r²SCAN+rVV10's energies, in the same gap, has (0/−1) not settled. That study's energy at a charge of −1 isn't plain r²SCAN's, whose self-interaction tends to spread a carrier. The trapped hole's energy is taken from its orbital, as calculated in the same structure without that carrier.", "At a charge of −1, with one unpaired electron and 56% of the atoms' spin on one Cu and three As, it has 4 As at 2.40 to 2.43 Å, where In had 4 As at 2.63 Å.", "The defect's own relaxation in HSE06 gained 0.03 eV at −1 and 0.02 eV at −2. With self-interaction taken out, the study in r²SCAN traps a hole 0.60 eV from the valence-band top, at a charge of −1. Methods can differ by half an eV or more on such a carrier, even on one structure.", "Where Cu has a partly filled d or f shell, its levels are less sure, since its starting structures and spins come from semilocal functionals, and a hybrid too can misplace such a shell.", "These further numbers aren't settled. A state at a charge of 0 isn't counted, since a carrier is held only weakly or loosely, and a distortion that wasn't calculated might trap it. If it is counted, then by HSE06's own states, at 0, −1 and −2, (0/−1) lies 0.01 eV inside the valence band, and the uncounted state at a charge of 0 misses being stable by 0.01 eV. The energy of so spread a hole depends on the cell. At its one k-point, the perfect crystal's highest filled level lies 0.16 eV below the valence-band top, and the hole gains up to 0.09 eV by exchange with itself."], "on DD-RSH-CAM": ["Our DFT code then relaxed the perfect cell and four of the defect's structures in DD-RSH-CAM, on the same lattice but without dispersion forces. The perfect cell's atoms hardly moved. The valence-band top is the perfect cell's highest level, moved by DD-RSH-CAM's step from its k-point to the true top, and the gap of 0.5 eV is DD-RSH-CAM's by our DFT code. DD-RSH-CAM's share of exact exchange falls from 100% at short range to 8% at long range, which is the inverse of the crystal's electronic permittivity, and is half way between at 0.4 Å.", "At each structure's end our DFT code searched for a lower electronic state, with the net spin free. The atoms were held in that search, so it can miss a state that is lower only once they have moved. At a charge of −1 the state that counts is that search's, with one unpaired electron, and lies 0.21 eV below the state with one unpaired electron from which the search began, which is part of its gain on relaxing.", "With r²SCAN+rVV10, VASP also relaxed the states that are stable or nearly so in a larger supercell, of 128 atoms whose images lie 17.2 Å apart, and corrected them likewise. That changed their energies by +0.12 eV at 0, −0.08 eV at −1 and −0.01 eV at −2. In that cell they and the perfect crystal were last relaxed with four k-points in place of one, which by itself changed their energies by up to 0.01 eV, except that a state with a trapped or a widely spread carrier kept one, and takes that change from a state without it. DD-RSH-CAM wasn't run in that cell, and its energies at those charges are given the same changes. Any other charge takes the change of the nearest one that was repeated without a trapped carrier. Where its own hole is spread and not trapped, that state takes the change of the one without it.", "As the Fermi level rises through the gap, the defect's charge goes from 0 to −1. (0/−1) isn't settled: at a charge of 0, a further hole may well be held like the one before it, but this method can't show by how much. It isn't known whether the defect can turn positive.", "Counting from the valence-band top, the study from r²SCAN+rVV10's energies, in HSE06's gap of 0.4 eV, has (0/−1) not settled. That study's energy at a charge of −1 isn't plain r²SCAN's, whose self-interaction tends to spread a carrier. The trapped hole's energy is taken from its orbital, as calculated in the same structure without that carrier.", "At a charge of −1, with one unpaired electron and 84% of the atoms' spin on one Cu, it has 4 As at 2.47 to 2.50 Å, where In had 4 As at 2.63 Å.", "The defect's own relaxation in DD-RSH-CAM gained 0.38 eV at −1 and 0.04 eV at −2. With self-interaction taken out, the study in r²SCAN traps a hole 0.60 eV from the valence-band top, at a charge of −1. Methods can differ by half an eV or more on such a carrier, even on one structure.", "Where Cu has a partly filled d or f shell, its levels are less sure, since its starting structures and spins come from semilocal functionals, and a hybrid too can misplace such a shell.", "These further numbers aren't settled. A state at a charge of 0 isn't counted, since a carrier is held only weakly or loosely, and a distortion that wasn't calculated might trap it. If it is counted, then by DD-RSH-CAM's own states, at 0, −1 and −2, (0/−1) lies 0.22 eV inside the valence band, and the uncounted state at a charge of 0 misses being stable by 0.22 eV. The energy of so spread a hole depends on the cell. At its one k-point, the perfect crystal's highest filled level lies 0.14 eV below the valence-band top, and the hole gains up to 0.14 eV by exchange with itself."]}, "run_times": ["HSE06 single point, with a search for lower states, in our DFT code (54 atoms): 13 s on one H200.", "HSE06 relaxation, with a search for lower states, in our DFT code, 5 runs (54 atoms): 10 to 39 s each on one H200.", "HSE06 band edges of the host in our DFT code (2 atoms): 17 s on 16 vCPUs (Intel Xeon).", "DD-RSH-CAM single point, with a search for lower states, in our DFT code (54 atoms): 30 s on one H200.", "DD-RSH-CAM relaxation, with a search for lower states, in our DFT code, 5 runs (54 atoms): 12 to 132 s each on one H200.", "DD-RSH-CAM band edges of the host in our DFT code (2 atoms): 13 s on 16 vCPUs (AMD EPYC).", "HSE06 single point of a reference in our DFT code, 2 runs (1 atoms): 14 to 24 s each on 8 vCPUs (AMD EPYC).", "r²SCAN+rVV10 single point, with a search for lower states, in our DFT code, 2 runs (54 atoms): 45 to 51 s each on 8 vCPUs (AMD EPYC).", "r²SCAN+rVV10 single point of a reference in our DFT code, 2 runs (1 atoms): 3 s each on 8 vCPUs (AMD EPYC)."]}